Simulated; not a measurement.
{"formula": "Np2Se5", "space_group": "P4_2/nmc", "property": "surface energy and work function", "of": {"face": "(0 0 1)", "termination": "2 Se, with Np at 0.51 Å beneath it as cut"}, "method": {"name": "r²SCAN on a slab", "program": "dft", "known_error": "In our r²SCAN tests on four faces of Fe and Ni, work functions were 0.25 to 1.0 eV too low, and Fe's mean surface energy matched measurement; other magnets' are untested."}, "notes": ["The slab was started in the crystal's magnetic order, and no other was tried at the face.", "Its f electrons can settle in other orbitals than the crystal's, which isn't checked directly. In our tests that moved a metal's surface energy by about 0.1 J/m², and made an oxide's far too high.", "The surface stress is rough: in our test on one face of a metal, it went from 0.8 to 1.9 N/m with the mesh and the thickness.", "The moments are sizes, for each element's outermost atoms, however deep those lie. Each is within a sphere whose radius is about 0.4 of its atom's shortest bond, so a change in that bond at the face changes the value by that alone.", "The cut breaks 13.3 Np–Se (3.10 Å) bonds per nm², for the two new faces together.", "The slab is bare and stoichiometric. A learned potential (PET-OMat) chose its cut and starting positions, from which r²SCAN relaxed it. A reconstruction may have been missed, and no other thickness was tried.", "The values leave out spin–orbit coupling.", "The remaining notes are on the crystal's structure and ground state.", "A partly filled 5f shell has several states in r²SCAN, and a calculation can end in one that is up to 0.1 eV per atom above the lowest, with another gap and another ranking of the magnetic orders.", "The ground state's moments on neptunium are the spins alone, without the orbital moments that spin–orbit coupling brings. The real moments on neptunium, and their order, may be quite different, or they may vanish.", "r²SCAN puts the filled 5f levels of neptunium too high and the empty ones too low, which can close a gap, and then makes its magnetic order unreliable.", "r²SCAN can give a metal moments that are too large, or that the real one lacks, and can choose the wrong order."], "caution": "Some of these results are doubtful; see the notes after them.", "values": {"surface_energy_J_per_m2": 0.37, "work_function_eV": 4.75, "tensile_surface_stress_averaged_over_directions_N_per_m": 0.3, "outer_atoms_move_out_from_slab_middle_A": {"Se": 0.16}, "moment_within_spheres_of_topmost_atoms_μB": {"Np": 3.57}, "their_moment_within_spheres_in_the_crystal_μB": {"Np": 3.48}}, "structure": {"origin_choice": 2, "cell": {"a": 5.489, "c": 10.925}, "sites": [["Np", "4d", 0.25, 0.25, 0.1493], ["Se", "2a", 0.75, 0.25, 0.75], ["Se", "8g", 0.25, 0.508, 0.8969]], "relaxed_in": "r²SCAN", "starting_structure": "a measured one from the Crystallography Open Database", "slab": {"atoms": 14, "thickness_A": 10.9, "surface_cell": {"a": 5.49, "b": 5.49, "gamma": 90.0}}}, "ground_state": {"method": "r²SCAN", "program": "dft", "energy_above_hull_meV_per_atom": 13, "magnetic_order": "ferromagnetic", "kind_of_order_is_decided_in_this_method": false}, "notes_on_the_results": {"notes": ["The atoms of so soft a crystal can stay where the learned potential left them, with forces under the limit, so the outer atoms' moves are unsure.", "The remaining notes are on the crystal's structure and ground state.", "The magnetic order is undecided, since the states that were compared may fill their orbitals differently."]}, "run_times": {"this_property": ["The learned potential PET-OMat, first guess at the structure, which DFT may not use (14 atoms): 10 s on 4 vCPUs (AMD EPYC).", "The learned potential PET-OMat, screening and relaxations of candidate slabs, 3 runs (at most 96 atoms): from 42 s (1 face) to 2.8 min (12 faces) on 16 vCPUs (Intel Xeon), summing to 4.5 min.", "r²SCAN relaxation in a fixed cell, 2 runs (spin-polarised, cell with vacuum): 4.1 min (14 atoms, 49 k-points, 10 steps) and 41 min (42 atoms, 21 k-points, 6 steps) on 16 vCPUs (AMD EPYC).", "r²SCAN relaxation in a fixed cell (28 atoms, 28 k-points, spin-polarised, cell with vacuum, 8 steps): 1.8 h on 32 vCPUs (AMD EPYC).", "r²SCAN single point, 5 runs (spin-polarised): from 91 s (14 atoms, 600 k-points) to 40 min (42 atoms, 50 k-points, cell with vacuum) on 16 vCPUs (AMD EPYC), summing to 52 min.", "r²SCAN single point (28 atoms, 50 k-points, spin-polarised, cell with vacuum): 56 min on 32 vCPUs (Intel Xeon).", "r²SCAN relaxation in a fixed cell, with its SCF unconverged, 3 runs (spin-polarised, cell with vacuum): from 11 min (28 atoms, 28 k-points) to 2.4 h (56 atoms, 14 k-points) on 16 vCPUs, summing to 3.4 h.", "r²SCAN single point, with its SCF unconverged (28 atoms, 50 k-points, spin-polarised, cell with vacuum): 15 min on 16 vCPUs (AMD EPYC).", "r²SCAN relaxation in a fixed cell, out of memory (56 atoms, 14 k-points, spin-polarised, cell with vacuum): 5 s on 32 vCPUs (Intel Xeon).", "Together these used 173 vCPU-hours.", "These runs were for 4 cuts of its faces together."]}}